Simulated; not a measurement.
{"formula": "LiMgWF6", "space_group": "P-31c", "property": "effective masses", "method": {"name": "r²SCAN+U without spin–orbit coupling or phonons, as the bare bands' conductivity masses, averaged over each edge's carriers at 300 K", "program": "The DFT code and BoltzTraP2 26.3.1"}, "notes": ["A carrier's mass is the harmonic mean over directions.", "The distance to the next band is the least at one k-point, among the states within 0.1 eV of the edge.", "Spin–orbit coupling on its heavy atoms can change the masses markedly.", "The moments are held in their order, which a real crystal may have lost at 300 K. Another order, even of nearly the same energy, can halve or double a heavy mass.", "Values are capped at 50 mₑ. A heavier mass is only rough, and the interpolation's noise can make it far too light.", "These masses can depend strongly on the U, and with the same U two codes differed by a quarter in one of our tests. Real carriers in such a crystal may hop as small polarons, which are left out.", "The remaining notes are on the crystal's structure and ground state.", "The gap in r²SCAN+U may be too narrow, but a U on Mo or W can also open a gap in a crystal that is really a metal.", "The magnetic orders were compared without spin–orbit coupling, which is strong on W, and can change which is lowest.", "r²SCAN+U can choose the wrong magnetic order, or give one to a crystal that really has none."], "caution": "Some of these results are doubtful; see the notes after them.", "structure": {"cell": {"a": 5.325, "c": 8.556}, "sites": [["Li", "2b", 0, 0, 0], ["Mg", "2c", "1/3", "2/3", 0.25], ["W", "2d", "2/3", "1/3", 0.25], ["F", "12i", -0.0133, 0.3317, 0.631]], "relaxed_in": "r²SCAN+U (U = 3 eV on W)", "starting_structure": "a guess, made by putting other elements into a known structure and scaling its cell"}, "values": {"electron_mass_mₑ": 0.63, "electron_masses_by_direction_mₑ": {"in the ab plane": 0.61, "along c": 0.67}, "electron_density_of_states_mass_mₑ": 0.62, "effective_density_of_conduction_states_at_300_K_per_cm3": 1.2e+19, "conduction_bottom_at": "Γ", "distance_to_the_next_conduction_band_of_its_spin_eV": 0.94, "hole_mass_mₑ": 19, "hole_masses_by_direction_mₑ": {"in the ab plane": 12, "along c": "over 50"}, "hole_density_of_states_mass_mₑ": 21, "effective_density_of_valence_states_at_300_K_per_cm3": 2.4e+21, "valence_top_at": "A", "distance_to_the_next_valence_band_of_its_spin_eV": 0.0}, "ground_state": {"method": "r²SCAN+U", "program": "dft", "energy_above_hull_meV_per_atom": 85, "magnetic_order": "antiferromagnetic"}, "notes_on_the_results": {"notes": ["The valence band comes within 0.02 eV of its top at Γ too.", "Holes, whose edge lies at A: 12.4 mₑ in the ab plane and over 76000 along c, with a harmonic mean of 18.6. Their band comes within 0.02 eV of that edge at Γ, where the gap counts as direct. Their density-of-states mass, with all bands and valleys, is 21.0 mₑ. Two bands of one spin meet at the edge, to within 5 meV.", "The remaining notes are on the crystal's structure and ground state.", "The crystal's relaxation moved far from the starting structure.", "The lowest calculated mixture of competing phases rests on the fitted energy of W, with which that metal's compounds are usually off by 0.1 eV for each of its atoms, and seldom by over 0.3. Alloys and other metal-rich compounds of W are left out in r²SCAN+U, and one of them might lower the mixture."], "on_the_method": {"known_error": "We have no test on magnets or on bands as narrow as its holes', whose masses depend strongly on the functional and the U, and whose real carriers often hop as small polarons."}}, "run_times": {"this_property": ["r²SCAN+U single point with band energies, 6 runs (18 atoms, 245 k-points, spin-polarised): from 12 s (bands at 37 k-points) to 1.7 min (bands at 320 k-points) on 16 vCPUs (Intel Xeon), summing to 3.6 min.", "BoltzTraP2, band interpolation and Boltzmann transport (18 atoms, 8 bands, 106 irreducible k-points): 5 s on 4 vCPUs (Intel Xeon).", "Together these used 58 vCPU-minutes."]}}